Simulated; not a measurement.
{"formula": "ZnPuO4", "space_group": "Pnc2", "property": "effective masses", "method": {"name": "r²SCAN without spin–orbit coupling or phonons, as the bare bands' conductivity masses, averaged over each edge's carriers at 300 K", "program": "The DFT code and BoltzTraP2 26.3.1"}, "notes": ["A carrier's mass is the harmonic mean over directions.", "The distance to the next band is the least at one k-point, among the states within 0.1 eV of the edge.", "A density-of-states mass is that of one band with both spins which would hold as many carriers.", "The moments are held in their order, which a real crystal may have lost at 300 K. Another order, even of nearly the same energy, can halve or double a heavy mass.", "In reality an actinide's 5f bands are much changed by spin–orbit coupling and by correlation, which are left out, so the figures for any edge that is made of them are only a rough guide.", "Coordinates of k are in the reciprocal axes of the conventional cell.", "The remaining notes are on the crystal's structure and ground state.", "A partly filled 5f shell has several states in r²SCAN, and a calculation can end in one that is up to 0.1 eV per atom above the lowest, with another gap and another ranking of the magnetic orders.", "r²SCAN puts the filled 5f levels of plutonium too high and the empty ones too low, so the real gap may be much wider than r²SCAN's, as it was by 1.5 to 2 eV in our tests of three dioxides.", "r²SCAN can choose the wrong magnetic order, or give one to a crystal that really has none."], "caution": "Some of these results are doubtful; see the notes after them.", "values": {"electron_mass_mₑ": 4.3, "electron_masses_by_direction_mₑ": {"along b": 2.8, "along a": 5.6, "along c": 6.1}, "electron_density_of_states_mass_mₑ": 2.6, "effective_density_of_conduction_states_at_300_K_per_cm3": 1.1e+20, "conduction_bottom_at": "zone-boundary point k = (0.5, 0, 0)", "distance_to_the_next_conduction_band_of_its_spin_eV": 0.2, "distance_to_the_conduction_bottom_of_the_other_spin_eV": 0.84, "hole_mass_mₑ": 3.7, "hole_masses_by_direction_mₑ": {"along c": 2.1, "along b": 3.2, "along a": 32}, "hole_density_of_states_mass_mₑ": 3.0, "effective_density_of_valence_states_at_300_K_per_cm3": 1.3e+20, "valence_top_at": "zone-boundary point k = (0.5, 0, 0)", "distance_to_the_next_valence_band_of_its_spin_eV": 0.29, "distance_to_the_valence_top_of_the_other_spin_eV": 0.74}, "structure": {"cell": {"a": 4.997, "b": 4.981, "c": 6.144}, "sites": [["Zn", "2a", 0, 0, 0], ["Pu", "2b", 0.5, 0, 0.3355], ["O", "4c", 0.2069, 0.2294, 0.319], ["O", "4c", 0.3101, 0.7227, 0.5725]], "relaxed_in": "r²SCAN", "starting_structure": "a calculated one from the Alexandria database"}, "ground_state": {"method": "r²SCAN", "program": "dft", "energy_above_hull_meV_per_atom": 64, "magnetic_order": "ferromagnetic", "kind_of_order_is_decided_in_this_method": false}, "notes_on_the_results": {"notes": ["The gap of these bands, 0.68 eV, is well under HSE06's, 2.29, so their edges may be other states than the real ones, or have other shapes.", "The remaining notes are on the crystal's structure and ground state.", "The ground state's moments on plutonium are the spins alone, without the orbital moments that spin–orbit coupling brings. The real moments on plutonium, and their order, may be quite different, or they may vanish.", "The magnetic order is undecided, since the lowest states are too close to rank with confidence.", "The gap depends on the order: in r²SCAN and on the same k-points, another state, with opposed spins and no net moment, has a gap that is 0.10 eV wider."], "on_the_method": {"known_error": "We have no test on magnets or on bands as narrow as its electrons' and holes', whose masses depend strongly on the functional, and whose real carriers often hop as small polarons."}}, "run_times": {"this_property": ["r²SCAN single point with band energies, 5 runs (12 atoms, 240 k-points, spin-polarised): from 22 s (bands at 47 k-points) to 91 s (bands at 320 k-points) on 16 vCPUs, summing to 4.0 min.", "r²SCAN single point with band energies, 2 runs (12 atoms, 240 k-points, spin-polarised): 48 s (bands at 1 k-point) and 1.9 min (bands at 4 k-points) on 4 vCPUs.", "BoltzTraP2, band interpolation and Boltzmann transport (12 atoms, 6 bands, 377 irreducible k-points): 18 s on 4 vCPUs (Intel Xeon).", "Together these used 76 vCPU-minutes."]}}